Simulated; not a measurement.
{"formula": "Ru2Ge3", "space_group": "P-4c2", "property": "the band gap in LAK, TASK, mTASK or HLE17, semilocal stand-ins for a hybrid", "method": {"name": "a meta-GGA made for gaps, starting from the crystal as relaxed in r²SCAN", "program": "VASP 6.6.1", "settings": {"functional": "TASK"}, "run_in": "TASK", "in_general": "Each meta-GGA is self-consistent on the ground state's structure and magnetic order, without spin–orbit coupling. Against measured gaps, our mean signed errors for s–p semiconductors and for insulators over 4.5 eV were: TASK +0.1 and −0.5 eV, mTASK +0.4 and +0.5, LAK −0.2 and −2.4, HLE17 −0.3 and −1.7, and r²SCAN −0.6 and −2.5. All were low for oxides with empty d shells, and TASK averaged −0.7 in oxides and fluorides. VASP gives the levels, and our own scripts find the band edges. Any check in GPAW calls Libxc through a wrapper of our own for LAK and HLE17, and makes some of its PAW files afresh."}, "values": {"band_gap_in_TASK_in_eV": 0.44, "excess_of_the_least_direct_gap_over_the_band_gap_in_TASK_in_eV": 0}, "structure": {"cell": {"a": 5.736, "c": 9.278}, "sites": [["Ru", "2a", 0, 0, 0.25], ["Ru", "2d", 0.5, 0.5, 0], ["Ru", "4i", 0, 0.5, 0.1233], ["Ge", "4e", 0.3265, 0.3265, 0.25], ["Ge", "8j", 0.1517, 0.2823, 0.9143]], "relaxed_in": "r²SCAN", "starting_structure": "a calculated one from the Materials Project"}, "notes_on_the_results": {"notes": ["Band gap in TASK, by VASP, on the structure that r²SCAN gave: 0.44 eV, direct, at Γ.", "Band gap in r²SCAN itself, by our DFT code in the ground state: 0.46 eV, direct, at Γ."]}, "run_times": {"this_calculation": ["VASP, TASK ground state and band-edge search (20 atoms, 64 k-points): 21 min on 16 vCPUs (AMD EPYC)."]}}